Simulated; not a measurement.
{"formula": "MgAs4", "space_group": "P2_1/c", "property": "orbital make-up of the electronic states", "method": {"name": "r²SCAN, with Löwdin's projections of the states", "program": "our DFT code", "known_error": "In our tests on 61 crystals, our DFT code and VASP agreed within 0.05 eV on a centre and 1 point on a share nine times in ten, but another choice of orbitals often changes a share by 10 to 60% of itself, and typically moves a centre by 0.1 eV, or by 0.3 for an early metal's d and 0.7 for a metal's p."}, "notes": ["Our DFT code projects the states on free atoms' orbitals, made orthogonal by Löwdin's method, and our own script averages over energy, so counts and shares are approximate.", "A shell's centre is the mean energy of the middle 80% of its filled states, over all its element's atoms, and its marks are the means around their 10% and 90% points. Its count includes its share of the bonds, so a formally empty shell has one too.", "Energies are from the valence-band top, and states are counted down to −17 eV. A shell may have gaps between its marks, so its centre is a mean and needn't be a level. Weight in a distant band can pull a mark far out, and the centre too.", "The shares of the highest filled and the lowest empty state are means over any states that are degenerate with them. Those within 0.3 eV can differ, since a flatter band nearby can outweigh that state.", "The rest of the states lies in shells that aren't named, such as most elements' outer s, or in no orbital, as between the atoms. Most metals' empty p shells aren't projected on, so their neighbours' counts and shares take in part of that weight."], "caution": "The crystal's structure or ground state is in some doubt; see the notes after the results.", "structure": {"cell": {"a": 5.38, "b": 5.475, "c": 8.054, "beta": 98.64}, "sites": [["Mg", "2a", 0, 0, 0], ["As", "4e", 0.2295, 0.2077, 0.7518], ["As", "4e", 0.3886, 0.622, 0.0951]], "relaxed_in": "r²SCAN", "starting_structure": "a calculated one from the Alexandria database"}, "values": {"filled_shells": {"As 4s": {"electrons_per_atom": 1.7, "centre_eV": -10.93, "lower_mark_eV": -14.0, "upper_mark_eV": -5.5}, "As 4p": {"electrons_per_atom": 3.5, "centre_eV": -3.29, "lower_mark_eV": -8.2, "upper_mark_eV": -1.1}}, "shares_within_0.3_eV_of_the_valence_band_top_percent": {"As 4p": 94, "As 4s": 2, "the rest": 5}, "shares_within_0.3_eV_of_the_conduction_band_bottom_percent": {"As 4p": 82, "As 4s": 10, "the rest": 9}, "shares_of_the_highest_filled_state_percent": {"As 4p": 95, "As 4s": 1, "the rest": 4}, "shares_of_the_lowest_empty_state_percent": {"As 4p": 82, "As 4s": 10, "the rest": 8}}, "ground_state": {"method": "r²SCAN", "program": "our DFT code", "energy_above_hull_meV_per_atom": 0, "magnetic_order": "none"}, "notes_on_the_results": {"notes": ["The remaining notes are on the crystal's structure and ground state.", "In r²SCAN, a gap as narrow as this crystal's is often half the real one, or less."]}, "run_times": {"this_property": ["Our DFT code, r²SCAN single point with density of states (10 atoms, 144 k-points, 770-point k-mesh for the density of states): 25 s on 16 vCPUs (AMD EPYC)."]}}